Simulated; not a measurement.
{"property": "formation energy and charge levels of a defect in a 2D semiconductor or insulator", "host": "monolayer GaSe (GaSe type)", "formula": "GaSe", "defect": "an interstitial of C inside the layer", "symbol": "C_i", "series": ["Interstitials in monolayer GaSe, with what is put in changing", "Monolayers with C as an interstitial, with the host changing"], "method": "Plane-wave PAW DFT in our DFT code, on a free-standing monolayer that repeats only in its plane, with no symmetry and no vibrations. r²SCAN+rVV10 made 105 rough relaxations in a cell of 48 sites at one k-point, from different sites, remade bonds, random moves and net spins, and from the lowest neutral shapes among 120 relaxations in a learned potential. The search had no starts from the learned potential PET-MAD. In 3,051 other cases its starts gave a neutral form over 0.1 eV (4% of a typical gap) below the other first starts' in 1.0%, and such a form of another defect in 2.4%. That test covered only neutral states. r²SCAN+rVV10 relaxed the lowest few at each charge in the main cell of 144 sites at Γ, and HSE06, which has no dispersion here, relaxed the lowest few of those, and each charge's shape at the next. r²SCAN+rVV10 also tried HSE06's lowest. rev-vdW-DF2 relaxed only r²SCAN+rVV10's lowest, or failing that HSE06's. Each of these three functionals has its own lattice, which is held. Forces were brought under 0.025 eV/Å. The charges from −2 to +2 were tried. The screened hybrid is a single point on HSE06's structure. It is r²SCAN with a share of exact exchange that follows the sheet's calculated screening, from 13% at short range to 100% at long range. Spin–orbit coupling is only in the values that name it, which are single points with any moment along the normal. Each listed charge's lowest state in the main cell was tested by our DFT code's search for lower electronic states. A charged cell is corrected to a lone defect by our own form of the dielectric-slab correction (after Komsa and others, Phys. Rev. X 4, 031044), with r²SCAN+rVV10's static polarisabilities and the far atoms' potentials.", "lab_check_and_known_error": "This kind missed its lab check for levels, sites and ionisation energies, and passed it for the type of doping. The levels were measured by tunnelling in Mo and W dichalcogenides on substrates, while these sheets are free, and are themselves uncertain by 0.1 to 0.35 eV. With spin–orbit shifts added, HSE06's one-electron levels missed 21 measured depths by 0.30 eV on average (14% of the gap, against a mark of 10%), mostly by being shallower, and ordered 87% of clearly different pairs rightly. Its charge transition levels missed 12 by 0.29 eV (15%), the screened hybrid's by 0.27 (14%), and both ordered only 55% rightly. HSE06 had the measured type of doping in 24 of 26 cases, and the site, shape or spin in 10 of 14, some of them measured on thicker crystals, and two hosts' ionisation energies missed by 3% on average. Before doubtful measurements were set aside those were 25 of 29, 10 of 15 and, for three hosts, 6%. No formation energy was checked against a measurement. In r²SCAN+rVV10, and mostly in Mo and W dichalcogenides, a cell about twice as large moved formation energies and levels by 0.02 eV on average (under 1% of the mean energy or gap), though a shallow carrier's can move by 0.2. In that functional VASP repeated 49 formation energies to 0.02 eV on average (0.7% of their mean size), and 99 levels to under 0.01 eV (0.3% of the gap). In 59 cases from across this kind, a search with three times the starts found an HSE06 state that was over 0.1 eV lower (4% of a typical gap) at 10 of 195 charges, by up to 0.85 eV, though at none in a Mo or W dichalcogenide.", "definitions": "A defect counts as named while its guests stay near their sites and no other atom leaves its own by most of a bond. Other defects of the same atoms, such as swaps, weren't searched in full. Charge transition levels are thermodynamic, between the lowest shapes and spins found at each charge, and include the weakly screened energy of charging a sheet in vacuum. Of the band gaps, only the screened hybrid's and G₀W₀'s have that energy too, so a level just beyond another method's edge (a negative depth) can be inside a free sheet's gap. The screened hybrid's depths can be a few tenths of an eV too large, as its gap is mostly wider than G₀W₀'s and lacks spin–orbit coupling. A substrate or a dielectric would narrow the gap, and make donors and acceptors shallower. A carrier spreads over the cell if its mean weight on the outer half of the atoms is over 60% of that on all. A charge that is only such a carrier isn't counted, and a method that doesn't hold a charge has no value for its levels. A defect that is positive at mid-gap acts as a donor, and one that is negative as an acceptor, while a neutral one may still be a deep trap. There two charges are given where a level lies within 0.1 eV, and a neutral defect's spread carrier counts as given up. The screening length is 2π times the in-plane polarisability. One-electron levels are Kohn–Sham eigenvalues above that method's valence band, aligned by the far atoms with no charge correction. They're among the ten bands on either side of the last filled one, less those that spread over the cell. Without spin or spin–orbit coupling each holds two electrons. HSE06's solid reservoirs have r²SCAN+rVV10's cells, which are scaled to its own minimum unless they hold layers, chains or molecules. In a limit that is rich in one of the host's elements, the monolayer sets the other's, and no further compound is considered. A method in which the monolayer is unstable against its elements has no such limits. Heights count from the bent sheet, and nearest atoms are in Å from the defect's middle, with z along the normal. Moments are Hirshfeld's. A small v is a vacancy.", "notes": [], "host_values": {"lattice_constants_Å": {"HSE06": [3.776], "r²SCAN+rVV10": [3.751], "rev-vdW-DF2": [3.793]}, "bonds_in_HSE06_Å": {"Ga–Ga": [2.46], "Ga–Se": [2.47]}, "band_gap_eV": {"HSE06": 2.85, "screened hybrid": 3.74, "r²SCAN+rVV10": 2.59, "rev-vdW-DF2": 1.86, "r²SCAN+rVV10 with spin–orbit coupling": 2.57, "G₀W₀ from r²SCAN, on HSE06's structure": 3.68}, "valence_band_from_the_vacuum_eV": {"HSE06": -6.31, "screened hybrid": -6.79, "r²SCAN+rVV10": -6.08, "rev-vdW-DF2": -6.02, "r²SCAN+rVV10 with spin–orbit coupling": -6.06}, "static_screening_length_in_r²SCAN+rVV10_Å": 37.5, "carriers_trapped_by_the_perfect_sheet": {"about": "In the same cells and methods, the sheet with no defect was searched for a pair of holes or of electrons that traps itself, from joined atoms and broken bonds, and in HSE06 for a single carrier, from a few distortions. A positive depth means that they are lower trapped than in the band, and a negative one that the state is metastable. No barrier to trapping was calculated, and none of this was checked against a measurement.", "states": [{"carriers": "two electrons", "structure_in_HSE06": "One Ga lies 0.44 Å inwards and 0.91 Å sideways from a site of Ga, with 2 Ga at 2.42 and 2.65 Å and 2 Se at 2.49 Å. From it, that site's other neighbours are 1 Se at 3.48 Å. One Ga lies 0.45 Å inwards and 0.92 Å sideways from a site of Ga, with 2 Ga at 2.42 and 2.65 Å and 2 Se at 2.48 and 2.50 Å. From it, that site's other neighbours are 1 Se at 3.50 Å. Those two sites are 4.51 Å apart.", "transition": "(0/-2)", "below_the_conduction_band_eV": {"HSE06": -0.55, "screened hybrid": -0.11, "r²SCAN+rVV10": -0.57}}, {"carriers": "a hole", "structure_in_HSE06": "No bond is made or broken. The largest moment is 0.08 μB, on Se.", "transition": "(+1/0)", "above_the_valence_band_eV": {"HSE06": -0.27, "screened hybrid": 0.17}}, {"carriers": "two holes", "structure_in_HSE06": "Of the host's atoms, these have drawn apart: Ga–Ga from 2.46 to 4.26 Å.", "transition": "(+2/0)", "above_the_valence_band_eV": {"HSE06": -0.57, "screened hybrid": -0.21, "r²SCAN+rVV10": -0.91}}]}, "formation_energy_eV_per_formula_unit": {"HSE06": -1.42, "r²SCAN+rVV10": -1.26, "rev-vdW-DF2": -1.06}}, "formation_energy_when_neutral_eV": {"from graphite": {"HSE06": 4.11, "r²SCAN+rVV10": 4.12, "rev-vdW-DF2": 3.92}}, "energy_released_as_the_free_neutral_atom_joins_the_sheet_eV": {"HSE06": 3.57, "r²SCAN+rVV10": 3.59, "rev-vdW-DF2": 3.89}, "charge_with_the_Fermi_level_at_mid_gap": {"HSE06": "0", "screened hybrid": "0", "r²SCAN+rVV10": "0", "rev-vdW-DF2": "0"}, "charges_stable_within_the_gap": {"HSE06": [1, 0, -1, -2], "screened hybrid": [1, 0, -1, -2]}, "charge_transition_levels": [{"transition": "(+2/+1)", "caution": "Some of these results are doubtful; see the notes after them.", "from_the_vacuum_eV": {"HSE06": -6.9, "screened hybrid": -7.13, "r²SCAN+rVV10": -7.02, "rev-vdW-DF2": -6.76, "r²SCAN+rVV10 with spin–orbit coupling": -7.02}, "above_the_valence_band_eV": {"HSE06": -0.59, "screened hybrid": -0.34, "r²SCAN+rVV10": -0.94, "rev-vdW-DF2": -0.75, "r²SCAN+rVV10 with spin–orbit coupling": -0.96}, "below_the_conduction_band_eV": {"HSE06": 3.44, "screened hybrid": 4.08, "r²SCAN+rVV10": 3.53, "rev-vdW-DF2": 2.61, "r²SCAN+rVV10 with spin–orbit coupling": 3.53}, "notes_on_the_results": {"caution": ["In HSE06 and the screened hybrid the perfect sheet's own level for trapped holes is deeper than this one or within 0.2 eV of it, so in this step the defect holds them little better, if at all. At the charge +2 the carrier is lower when spread over the cell in r²SCAN+rVV10, where a higher state that holds it is counted."]}}, {"transition": "(+1/0)", "from_the_vacuum_eV": {"HSE06": -5.77, "screened hybrid": -5.77, "r²SCAN+rVV10": -5.73, "rev-vdW-DF2": -5.92, "r²SCAN+rVV10 with spin–orbit coupling": -5.73}, "above_the_valence_band_eV": {"HSE06": 0.54, "screened hybrid": 1.03, "r²SCAN+rVV10": 0.35, "rev-vdW-DF2": 0.1, "r²SCAN+rVV10 with spin–orbit coupling": 0.33}, "below_the_conduction_band_eV": {"HSE06": 2.31, "screened hybrid": 2.71, "r²SCAN+rVV10": 2.24, "rev-vdW-DF2": 1.76, "r²SCAN+rVV10 with spin–orbit coupling": 2.24}}, {"transition": "(0/-1)", "caution": "Some of these results are doubtful; see the notes after them.", "from_the_vacuum_eV": {"HSE06": -4.47, "screened hybrid": -4.65, "r²SCAN+rVV10": -4.63, "rev-vdW-DF2": -4.49, "r²SCAN+rVV10 with spin–orbit coupling": -4.63}, "above_the_valence_band_eV": {"HSE06": 1.84, "screened hybrid": 2.15, "r²SCAN+rVV10": 1.45, "rev-vdW-DF2": 1.52, "r²SCAN+rVV10 with spin–orbit coupling": 1.43}, "below_the_conduction_band_eV": {"HSE06": 1.01, "screened hybrid": 1.59, "r²SCAN+rVV10": 1.14, "rev-vdW-DF2": 0.34, "r²SCAN+rVV10 with spin–orbit coupling": 1.14}, "notes_on_the_results": {"caution": ["At the charge -1 the same atoms were 0.4 eV lower as another defect, in r²SCAN+rVV10's rough search, which isn't counted."]}}, {"transition": "(-1/-2)", "caution": "Some of these results are doubtful; see the notes after them.", "from_the_vacuum_eV": {"HSE06": -3.88, "screened hybrid": -3.84, "r²SCAN+rVV10": -3.81, "rev-vdW-DF2": -4.06, "r²SCAN+rVV10 with spin–orbit coupling": -3.81}, "above_the_valence_band_eV": {"HSE06": 2.43, "screened hybrid": 2.95, "r²SCAN+rVV10": 2.27, "rev-vdW-DF2": 1.96, "r²SCAN+rVV10 with spin–orbit coupling": 2.25}, "below_the_conduction_band_eV": {"HSE06": 0.41, "screened hybrid": 0.78, "r²SCAN+rVV10": 0.32, "rev-vdW-DF2": -0.09, "r²SCAN+rVV10 with spin–orbit coupling": 0.32}, "notes_on_the_results": {"caution": ["At the charge -1 the same atoms were 0.4 eV lower as another defect, in r²SCAN+rVV10's rough search, which isn't counted."]}}], "agreement_of_the_methods": "HSE06, r²SCAN+rVV10 and rev-vdW-DF2 agree on the sign of the formation energy from the elements, and span 0.20 eV, or 5% of the largest. HSE06, screened hybrid, r²SCAN+rVV10 and rev-vdW-DF2 agree on its charge at mid-gap. From the vacuum, the 4 functionals' (+2/+1) levels span 0.37 eV, or 13% of HSE06's gap. From the vacuum, the 4 functionals' (+1/0) levels span 0.19 eV, or 7% of HSE06's gap. From the vacuum, the 4 functionals' (0/-1) levels span 0.18 eV, or 6% of HSE06's gap. From the vacuum, the 4 functionals' (-1/-2) levels span 0.25 eV, or 9% of HSE06's gap.", "states": [{"charge": 2, "method": "HSE06", "net_spin_μB": 0, "structure": "One Ga lies 0.55 Å inwards and 1.29 Å sideways from a site of Ga, with 1 C at 1.95 Å, 2 Se at 2.28 and 2.39 Å and 1 Ga at 2.88 Å. From it, that site's other neighbours are 2 Se at 3.14 Å. One C lies 0.36 Å inwards and 0.66 Å sideways from a site of Ga, with 2 Ga at 1.95 and 2.00 Å and 2 Se at 1.99 Å. Around a taken site of Ga, Se–Se has closed from 3.78 to 3.15 Å, Ga–Se has closed from 4.22 to 3.49 Å and Ga–Se has closed from 4.22 to 3.50 Å. The sheet bends by 0.3 Å across the cell.", "Bader_charges_e": ["Ga +1.14", "C -1.05"], "one_electron_levels_in_the_gap_eV": {"HSE06": ["2.08: empty, 62% on Ga, 35% on Se", "2.43: empty, 53% on Ga, 42% on Se, 5% on C", "2.49: empty, 52% on Ga, 44% on Se, 5% on C", "2.68: empty, 51% on Se, 48% on Ga", "2.81: empty, 54% on Ga, 45% on Se"], "r²SCAN+rVV10 with spin–orbit coupling": ["1.65 (×2): empty", "1.96 (×2): empty", "2.05 (×2): empty", "2.30 (×2): empty", "2.42 (×2): empty", "2.45 (×2): empty", "2.51 (×2): empty"]}, "charge_correction_eV": 2.92, "nearest_atoms": ["Ga 0.00 0.98 -0.77", "C 0.00 -0.98 -0.83", "Se 1.58 -1.47 -1.94", "Se -1.57 -1.47 -1.95", "Ga 0.00 -1.16 1.16", "Se 0.00 2.29 -2.64", "Se 0.00 1.67 1.52", "Ga -2.07 3.24 -1.49", "Ga 2.07 3.24 -1.48", "Ga -1.87 -3.79 -1.04", "Ga 1.87 -3.79 -1.04", "Ga -2.07 3.10 0.98", "Ga 2.07 3.10 0.98", "Ga 3.72 -0.25 -1.14", "Ga -3.73 -0.26 -1.16"], "next_states_found": [{"higher_by_eV": {"HSE06": 0.6}, "net_spin_μB": 0, "structure": "One Ga lies 0.74 Å outwards and 0.75 Å sideways from a site of Ga, with 1 C at 1.94 Å and 3 Se at 2.33 (×2) and 2.75 Å. From it, that site's other neighbours are 1 Ga at 3.54 Å. One C lies 0.62 Å inwards and 0.56 Å sideways from a site of Ga, with 1 Se at 1.82 Å and 2 Ga at 1.94 and 1.99 Å. Around a taken site of Ga, Ga–Se has closed from 4.22 to 3.54 Å. The sheet bends by 0.3 Å across the cell."}]}, {"charge": 1, "method": "HSE06", "net_spin_μB": 1, "structure": "One C lies 0.58 Å from the sheet's middle plane, with 2 Ga at 1.91 and 1.95 Å and 1 Se at 1.92 Å. Of the host's atoms, these have drawn apart: Ga–Ga from 2.46 to 3.47 Å. The sheet bends by 0.2 Å across the cell.", "largest_moments_μB": ["C 0.62", "Se 0.08"], "Bader_charges_e": ["C -1.03"], "one_electron_levels_in_the_gap_eV": {"HSE06": ["2.60: up, empty, 62% on Ga, 36% on Se", "1.71: down, empty, 50% on C, 27% on Se, 23% on Ga", "2.60: down, empty, 62% on Ga, 36% on Se"], "r²SCAN+rVV10 with spin–orbit coupling": ["1.25: empty", "2.16 (×2): empty", "2.46: empty"]}, "charge_correction_eV": 0.74, "nearest_atoms": ["C 0.00 0.00 -0.53", "Ga 1.10 0.64 -1.95", "Se -1.29 -0.75 -1.73", "Ga 0.28 0.16 1.39", "Ga -3.41 0.38 -0.97", "Ga -1.38 -3.15 -0.97", "Se 2.71 -0.87 -2.76", "Se 0.61 2.78 -2.76", "Se -1.50 -0.87 2.64", "Se 0.53 2.44 2.27", "Se 2.38 -0.76 2.27"], "next_states_found": [{"higher_by_eV": {"HSE06": 0.47}, "net_spin_μB": 1, "structure": "One Ga lies 0.18 Å inwards and 1.11 Å sideways from a site of Ga, with 1 C at 2.12 Å, 2 Se at 2.47 and 2.55 Å and 1 Ga at 2.49 Å. From it, that site's other neighbours are 1 Se at 3.32 Å. One C lies 0.67 Å from the sheet's middle plane, in a hollow, with 3 Ga at 1.94, 1.97 and 2.12 Å and 1 Se at 1.99 Å. Of the host's atoms, these have drawn apart: Ga–Ga from 2.46 to 3.36 Å. The sheet bends by 0.2 Å across the cell."}, {"higher_by_eV": {"HSE06": 0.98}, "net_spin_μB": 1, "structure": "One Ga lies 0.56 Å inwards and 1.39 Å sideways from a site of Ga, with 1 C at 2.00 Å, 2 Se at 2.37 and 2.55 Å and 2 Ga at 2.81 Å. From it, that site's other neighbours are 2 Se at 2.95 and 3.40 Å. One C lies 0.34 Å inwards and 0.67 Å sideways from a site of Ga, with 2 Se at 1.98 Å and 2 Ga at 2.00 Å. Around a taken site of Ga, Se–Se has closed from 3.78 to 3.13 Å, Ga–Se has closed from 4.22 to 3.47 Å and Ga–Se has closed from 4.22 to 3.53 Å. The sheet bends by 0.3 Å across the cell."}]}, {"charge": 0, "method": "HSE06", "net_spin_μB": 0, "structure": "One Ga lies 0.23 Å inwards and 1.09 Å sideways from a site of Ga, with 1 C at 2.13 Å, 1 Ga at 2.44 Å and 2 Se at 2.48 and 2.56 Å. From it, that site's other neighbours are 1 Se at 3.51 Å. One C lies 0.67 Å from the sheet's middle plane, in a hollow, with 3 Ga at 1.94, 1.97 and 2.13 Å and 1 Se at 1.99 Å. Of the host's atoms, these have drawn apart: Ga–Ga from 2.46 to 3.35 Å. The sheet bends by 0.2 Å across the cell.", "Bader_charges_e": ["Ga +0.88", "C -1.27"], "one_electron_levels_in_the_gap_eV": {"HSE06": ["0.28: filled, 69% on Se, 29% on Ga", "2.72: empty, 62% on Ga, 36% on Se"], "r²SCAN+rVV10 with spin–orbit coupling": ["0.32 (×2): filled", "2.29 (×2): empty"]}, "nearest_atoms": ["Ga 0.66 -0.81 -1.02", "C -0.66 0.81 -0.65", "Ga 0.13 1.97 -1.99", "Ga -0.61 1.42 1.23", "Se -2.27 0.58 -1.79", "Ga 1.44 -1.52 1.19", "Se 3.31 -2.63 -2.43", "Se -0.57 -2.54 -2.30", "Se 1.78 0.53 -2.88", "Ga -2.51 -1.78 -1.05", "Ga -2.42 -1.67 1.41", "Se 1.42 0.66 2.38", "Se -2.46 0.53 2.55", "Ga -0.41 -4.76 -1.19", "Ga 3.36 -4.74 -1.33", "Ga 5.18 -1.64 -1.36", "Ga 3.43 1.67 -1.39", "Ga -4.31 1.77 -0.98"], "next_states_found": [{"higher_by_eV": {"HSE06": 0.39}, "net_spin_μB": 0, "structure": "One C lies 0.57 Å from the sheet's middle plane, with 2 Ga at 1.86 and 1.88 Å and 1 Se at 1.90 Å. Of the host's atoms, these have drawn apart: Ga–Ga from 2.46 to 3.33 Å. The sheet bends by 0.2 Å across the cell."}, {"higher_by_eV": {"HSE06": 0.76}, "net_spin_μB": 2, "structure": "One C lies 0.17 Å from the sheet's middle plane, in a hollow, with 3 Ga at 1.94 (×2) and 2.12 Å. Of the host's atoms, these have drawn apart: Ga–Ga from 2.46 to 3.48 Å."}]}, {"charge": -1, "method": "HSE06", "net_spin_μB": 1, "structure": "One Ga lies 0.43 Å inwards and 0.97 Å sideways from a site of Ga, with 1 C at 2.04 Å, 1 Ga at 2.43 Å and 2 Se at 2.51 Å. From it, that site's other neighbours are 1 Se at 3.48 Å. One C lies 0.16 Å from the sheet's middle plane, in a hollow, with 3 Ga at 1.91 (×2) and 2.04 Å. Of the host's atoms, these have drawn apart: Ga–Ga from 2.46 to 3.49 Å.", "largest_moments_μB": ["C 0.62", "Se 0.06", "Ga 0.05"], "Bader_charges_e": ["Ga +0.89", "C -1.28"], "one_electron_levels_in_the_gap_eV": {"HSE06": ["0.05: up, filled, 59% on Se, 26% on Ga, 15% on C", "0.14: up, filled, 53% on Se, 30% on Ga, 17% on C", "0.42: up, filled, 60% on Se, 30% on Ga, 10% on C", "0.10: down, filled, 63% on Se, 36% on Ga", "0.44: down, filled, 60% on Se, 31% on Ga, 9% on C", "2.48: down, empty, 46% on C, 28% on Se, 26% on Ga"], "r²SCAN+rVV10 with spin–orbit coupling": ["0.09 (×2): filled", "0.19: filled", "0.48 (×2): filled", "2.00: empty"]}, "charge_correction_eV": 0.73, "nearest_atoms": ["Ga -0.41 0.88 0.79", "C 0.41 -0.88 0.19", "Ga 0.95 -1.29 -1.60", "Ga 1.09 -1.47 1.88", "Se -2.48 0.65 2.18", "Ga -0.63 1.88 -1.41", "Se -0.75 3.96 2.38", "Se 1.18 0.86 2.74", "Ga -2.57 -1.60 1.25", "Ga -2.57 -1.55 -1.24", "Se -0.88 -2.70 2.73", "Ga 2.92 1.75 1.27", "Se 1.21 0.85 -2.78", "Se -0.84 -2.65 -2.61", "Ga -4.42 1.78 1.16", "Ga -2.53 5.04 1.26", "Ga 1.04 5.05 1.26"], "next_states_found": [{"higher_by_eV": {"HSE06": 0.22}, "net_spin_μB": 1, "structure": "One C lies 0.27 Å from the sheet's middle plane, bridging two atoms, with 4 Ga at 1.94 (×2) and 2.25 (×2) Å. Of the host's atoms, these have drawn apart: Ga–Ga from 2.46 to 3.36 Å, Ga–Se from 2.47 to 2.97 Å and Ga–Se from 2.47 to 2.99 Å."}, {"higher_by_eV": {"HSE06": 0.5}, "net_spin_μB": 1, "structure": "One Ga lies 0.19 Å outwards and 1.03 Å sideways from a site of Ga, with 1 C at 1.98 Å and 2 Se at 2.45 and 2.47 Å. From it, that site's other neighbours are 1 Ga at 3.09 Å and 1 Se at 3.11 Å. One Ga lies 0.22 Å inwards and 1.12 Å sideways from a site of Ga, with 1 C at 2.11 Å, 1 Ga at 2.44 Å and 2 Se at 2.50 Å. From it, that site's other neighbours are 1 Se at 3.56 Å. One C lies 0.61 Å inwards and 0.91 Å sideways from a site of Ga, with 1 Se at 1.96 Å and 3 Ga at 1.98 (×2) and 2.11 Å. Around a taken site of Ga, Ga–Se has closed from 4.22 to 3.54 Å. Those two sites are 3.78 Å apart, in one plane of atoms. The sheet bends by 0.3 Å across the cell."}]}, {"charge": -2, "method": "HSE06", "net_spin_μB": 0, "structure": "One C lies 0.28 Å from the sheet's middle plane, in a hollow, with 4 Ga at 1.92 (×2) and 2.05 (×2) Å. Of the host's atoms, these have drawn apart: Ga–Ga from 2.46 to 3.38 Å and Ga–Se from 2.47 to 3.36 Å (×2). The sheet bends by 0.1 Å across the cell.", "Bader_charges_e": ["C -1.60"], "one_electron_levels_in_the_gap_eV": {"HSE06": ["0.11: filled, 66% on Se, 32% on Ga", "0.16: filled, 77% on Se, 21% on Ga", "0.46: filled, 59% on Se, 34% on Ga, 7% on C", "0.74: filled, 43% on Se, 30% on Ga, 27% on C"], "r²SCAN+rVV10 with spin–orbit coupling": ["0.12 (×2): filled", "0.24 (×2): filled", "0.50 (×2): filled", "0.81 (×2): filled"]}, "charge_correction_eV": 2.91, "nearest_atoms": ["C 0.00 0.00 0.33", "Ga 0.65 -0.37 -1.42", "Ga 0.91 -0.53 1.94", "Ga -0.45 1.92 0.86", "Ga -1.89 -0.57 0.86", "Se 1.10 1.80 2.86", "Se -1.01 -1.85 2.86", "Ga -0.78 2.79 -1.39", "Ga -2.81 -0.72 -1.39", "Se -2.58 1.49 2.13", "Se -0.95 -1.77 -2.70", "Se 1.06 1.71 -2.70"]}], "lowest_neutral_shapes_of_the_search": [{"method": "r²SCAN+rVV10, roughly, in the small cell", "above_the_lowest_eV": 0.0, "net_spin_μB": 0, "structure": "One Ga lies 0.22 Å inwards and 1.04 Å sideways from a site of Ga, with 1 C at 2.12 Å, 1 Ga at 2.42 Å and 2 Se at 2.47 and 2.55 Å. From it, that site's other neighbours are 1 Se at 3.41 Å. One C lies 0.63 Å from the sheet's middle plane, in a hollow, with 3 Ga at 1.93, 1.96 and 2.12 Å and 1 Se at 2.01 Å. Of the host's atoms, these have drawn apart: Ga–Ga from 2.43 to 3.35 Å."}, {"method": "r²SCAN+rVV10, roughly, in the small cell", "above_the_lowest_eV": 0.41, "net_spin_μB": 0, "structure": "One C lies 0.53 Å from the sheet's middle plane, in a hollow, with 3 Ga at 1.91, 1.96 and 2.10 Å and 1 Se at 2.11 Å. Of the host's atoms, these have drawn apart: Ga–Ga from 2.43 to 3.19 Å and Ga–Se from 2.46 to 3.07 Å. The sheet bends by 0.2 Å across the cell."}, {"method": "r²SCAN+rVV10, roughly, in the small cell", "above_the_lowest_eV": 0.44, "net_spin_μB": 0, "structure": "One C lies in the sheet's middle plane, in a hollow, with 4 Ga at 2.06 Å. Of the host's atoms, these have drawn apart: Ga–Ga from 2.43 to 2.89 Å (×2)."}, {"method": "r²SCAN+rVV10, roughly, in the small cell", "above_the_lowest_eV": 0.49, "net_spin_μB": 0, "structure": "One C lies 0.12 Å from the sheet's middle plane, in a hollow, with 5 Ga at 2.12 (×3), 2.13 and 2.17 Å. Of the host's atoms, these have drawn apart: Ga–Ga from 2.43 to 2.96 Å, Ga–Ga from 2.43 to 3.00 Å and Ga–Se from 2.46 to 3.15 Å."}], "run_times": ["r²SCAN+rVV10 single point in our DFT code (48 atoms): 17 s on 4 vCPUs (AMD EPYC).", "r²SCAN+rVV10 rough relaxations of the search, up to eight in turn, in our DFT code, 19 runs (49 atoms): 138 to 1,300 s each on 4 vCPUs (AMD EPYC, AMD EPYC 9755, Intel Xeon).", "relaxations with a learned potential, and not DFT (49 atoms): 11 s on one shared H100.", "r²SCAN+rVV10 single point in our DFT code, 7 runs (144 to 145 atoms): 64 to 278 s each on 16 vCPUs (AMD EPYC, AMD EPYC 9755).", "r²SCAN+rVV10 relaxation in our DFT code, 10 runs (145 atoms): 196 to 613 s each on 16 vCPUs (AMD EPYC 9755, Intel Xeon 6975P-C).", "HSE06 single point in our DFT code (144 atoms): 14 s on one H200.", "HSE06 relaxation in our DFT code, 14 runs (145 atoms): 14 to 47 s each on one H100.", "HSE06 search for a lower electronic state in our DFT code, 5 runs (145 atoms): 44 to 62 s each on one H100.", "r²SCAN+rVV10 search for a lower electronic state in our DFT code, 5 runs (145 atoms): 395 to 808 s each on 16 vCPUs (AMD EPYC 9755).", "screened hybrid single point in our DFT code (144 atoms): 48 s on one H200.", "screened hybrid single point with a search for a lower electronic state in our DFT code, 5 runs (145 atoms): 62 to 157 s each on one H100.", "rev-vdW-DF2 single point in our DFT code (144 atoms): 47 s on 16 vCPUs (AMD EPYC).", "rev-vdW-DF2 relaxation with a search for a lower electronic state in our DFT code, 5 runs (145 atoms): 223 to 666 s each on 16 vCPUs (AMD EPYC 9755, Intel Xeon Platinum 8488C).", "r²SCAN+rVV10 spin–orbit single point in our DFT code (144 atoms): 16 s on one H200.", "r²SCAN+rVV10 spin–orbit single point with a search for a lower electronic state in our DFT code, 5 runs (145 atoms): 17 to 50 s each on one H100."]}